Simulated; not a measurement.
{"formula": "K6ZnBi5", "space_group": "Pmmn", "property": "surface energy and work function", "of": {"face": "(0 1 1)", "termination": "K, with KBi at 1.83 Å and K at 2.84 Å beneath it as cut"}, "method": {"name": "r²SCAN+rVV10 on a slab", "program": "dft", "known_error": "In our r²SCAN tests, work functions were 0.2 eV too low on average and up to 0.7 (37 faces of 16 crystals), and five elements' mean surface energies within 21% of measurement; compounds' are untested."}, "notes": ["The surface stress is rough: in our test on one face of a metal, it went from 0.8 to 1.9 N/m with the mesh and the thickness.", "The cut isn't flat, but goes round some atoms.", "The cut breaks 13.4 K–Bi (3.56 to 3.80 Å) and 9.6 K–K (4.06 to 4.55 Å) bonds per nm², for the two new faces together.", "The slab is bare and stoichiometric. A learned potential (PET-OMat) chose its cut and starting positions, from which r²SCAN+rVV10 relaxed it. A reconstruction may have been missed, and no other thickness was tried.", "The values leave out spin–orbit coupling."], "caution": "Some of these results are doubtful; see the notes after them.", "structure": {"origin_choice": 2, "cell": {"a": 5.477, "b": 15.207, "c": 11.477}, "sites": [["K", "2a", 0.25, 0.25, 0.1072], ["K", "2a", 0.25, 0.25, 0.7532], ["K", "4e", 0.25, 0.1181, 0.4393], ["K", "4e", 0.25, 0.518, 0.8153], ["Zn", "2b", 0.25, 0.75, 0.4615], ["Bi", "2b", 0.25, 0.75, 0.6927], ["Bi", "4e", 0.25, 0.6016, 0.3316], ["Bi", "4e", 0.25, 0.6504, 0.0812]], "relaxed_in": "r²SCAN+rVV10", "starting_structure": "a calculated one from the Materials Project", "slab": {"atoms": 48, "thickness_A": 18.3, "surface_cell": {"a": 5.48, "b": 19.05, "gamma": 90.0}}}, "values": {"surface_energy_J_per_m2": 0.29, "work_function_eV": 2.06, "tensile_surface_stress_averaged_over_directions_N_per_m": 0.1, "outer_atoms_move_out_from_slab_middle_A": {"K": -0.11}}, "ground_state": {"method": "r²SCAN+rVV10", "program": "dft", "energy_above_hull_meV_per_atom": 0, "magnetic_order": "none"}, "notes_on_the_results": {"notes": ["The atoms of so soft a crystal can stay where the learned potential left them, with forces under the limit, so the outer atoms' moves are unsure.", "Another cut of this face gives 0.31 J/m².", "The remaining notes are on the crystal's structure and ground state.", "Spin–orbit coupling takes the ground state's density of states at the Fermi level from 0.21 to 0.15 per eV per atom."]}, "run_times": {"this_property": ["The learned potential PET-OMat, first guess at the structure, which DFT may not use (24 atoms): 8 s on 4 vCPUs (AMD EPYC).", "The learned potential PET-OMat, screening and relaxations of candidate slabs, 4 runs: from 33 s (at most 112 atoms, 1 face) to 6.5 min (at most 112 atoms, 13 faces) on 16 vCPUs (AMD EPYC), summing to 11 min.", "r²SCAN+rVV10 relaxation in a fixed cell, 5 runs (cell with vacuum): from 39 s (24 atoms, 21 k-points, 5 steps) to 2.0 min (48 atoms, 14 k-points, 5 steps) on 16 vCPUs (Intel Xeon), summing to 6.0 min.", "r²SCAN+rVV10 single point, 8 runs: from 40 s (24 atoms, 40 k-points, cell with vacuum) to 2.4 min (48 atoms, 30 k-points, cell with vacuum) on 16 vCPUs (Intel Xeon), summing to 9.7 min.", "Together these used 7.2 vCPU-hours.", "These runs were for 5 cuts of its faces together."]}}